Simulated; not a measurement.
{"formula": "ZnSe", "space_group": "P6_3mc", "property": "point defect", "of": {"defect": "interstitial Se"}, "method": {"name": "r²SCAN supercell at one k-point, searched from several starting structures in PBEsol, corrected for its size, and set against HSE06's band edges", "program": "VASP 6.6.1, with our DFT code for the band edges and the permittivity, and pydefect 0.10.1 for the correction", "known_error": "This sort of defect wasn't checked systematically, but donors' levels deeper than 0.1 eV were 0.4 eV from measured ones on average, and anion vacancies' 0.6 eV; formation energies were 0.5 eV off for Schottky and Frenkel pairs, nearly all in halides, and a like calculation of neutral oxygen vacancies was 0.8 eV off."}, "notes": ["Charges from +2 to −2 were calculated, in a supercell of 48 atoms whose images lie 10.4 Å apart. There, at one mean-value k-point, away from Γ, VASP relaxed 19 defect structures with PBEsol, and then, with r²SCAN, the best at each charge that the defect held. A relaxation stops, often at its first step in the second functional, once it is predicted to gain under 4 meV more in the first or 8 meV in the second, and that gain is counted. One that runs out of steps may have up to 50 meV left. The size correction (after Kumagai and Oba) uses a static permittivity of 9.1 to 9.6 by axis.", "Each charge's spin was chosen in PBEsol, at a k-point that splits degenerate levels, so a higher one may be the true one. Only the nearest neighbours are listed, so longer bonds may be left out. HSE06 often makes so wide a gap too narrow, by a few tenths of an eV or, in the widest, by over 2 eV, so levels may lie further from one edge or both than is given, and one just inside the true gap may be missed. The edges' error also passes into the formation energies of charged states, and of those with a shallow or localised carrier.", "The remaining notes are on the crystal's structure and ground state.", "The gap in r²SCAN is typically 20 to 30% too narrow, by our tests."], "caution": "Some of these results are doubtful; see the notes after them.", "structure": {"cell": {"a": 4, "c": 6.57}, "sites": [["Zn", "2b", "1/3", "2/3", 0], ["Se", "2b", "1/3", "2/3", 0.374]], "relaxed_in": "r²SCAN", "starting_structure": "a measured one from the Crystallography Open Database"}, "values": {"host_band_gap_eV": 2.46, "stable_charges": [1, 0], "transition_levels": [{"charges": "+1/0", "above_valence_band_eV": 0.49, "below_conduction_band_eV": 1.96}], "formation_energy_with_fermi_level_at_valence_band_top_eV": {"+2": 1.94, "+1": 1.83, "0": 2.33, "-1": 5.11, "-2": 7.37}, "formation_energy_with_fermi_level_in_mid_gap_eV": 2.33, "growth_for_these_energies": {"favours_the_defect": "most", "chemical_potentials_from_elements_at_0_K_eV": {"Se": 0.0}, "in_equilibrium_with": ["elemental Se"]}, "opposite_growth": {"chemical_potentials_from_elements_at_0_K_eV": {"Se": -1.69}, "in_equilibrium_with": ["elemental Zn"], "adds_to_formation_energy_eV": 1.69}, "unpaired_electrons": {"+1": 1, "0": 0}, "capture_of_a_carrier": {"charge_before": 1, "captures": "electron", "zero_phonon_line_eV": 1.96, "relaxation_energy_eV": 0.29, "mean_phonon_energy_meV": 23, "huang_rhys_factor": 12.5, "classical_barrier_to_nonradiative_capture_eV": 2.45, "emission_peak_if_radiative_eV": 1.67, "emission_width_at_300_K_eV": 0.3}}, "ground_state": {"method": "r²SCAN", "program": "our DFT code", "energy_above_hull_meV_per_atom": 0, "magnetic_order": "none"}, "notes_on_the_results": {"notes": ["Aligned by the mean electrostatic potential, HSE06's valence-band top lies 0.33 eV below r²SCAN's, and its conduction-band bottom 0.21 eV above r²SCAN's, whose gap is 1.92 eV with the supercell's settings. Unless it is said below, a deep level stays put while those edges move, so its depth changes by that edge's shift.", "No negative state was found to be stable in the gap (though the crossing (0/−2) lies only 0.06 eV inside the conduction band).", "At a charge of 0, it has 1 Se at 2.35 Å and 2 Zn at 2.37 to 2.50 Å, and one Se atom has moved 1.2 Å away from it. At a charge of +1, with one unpaired electron and 65% of the atoms' spin on two Se, it has 1 Se at 2.30 Å and 2 Zn at 2.42 to 2.65 Å, and one Se atom has moved 1.2 Å away from it.", "At a charge of +2 it or the atoms near it can rearrange, but the best such structure that was found misses being stable by 0.10 eV where it comes nearest: it has 2 Se at 2.35 to 2.53 Å and 2 Zn at 2.50 to 2.81 Å, and one Se atom has moved 0.9 Å away from it.", "At a charge of +1 the defect can capture an electron from the conduction-band bottom, which frees 1.96 eV. The atoms then move, by 3.8 amu^½ Å in mass-weighted distance, and give 0.29 eV to phonons, so the emission peaks at 1.67 eV. Of that relaxation, 0.09 eV is the correction for the cell's size, mostly for the ions' polarisation beyond it. The motion and its forces are only those within the cell. By the forces that set off that motion, the phonons' mean energy is 23 meV, and so the Huang–Rhys factor is 13. That makes the band 0.19 eV wide at half its height in the cold, and 0.30 eV at 300 K. The two states' parabolas cross 2.5 eV up, which is the classical barrier to capture without light. Any error in HSE06's gap passes into these energies. Stiff modes rule the phonons' mean energy, so the Huang–Rhys factor is a lower bound. In our tests in GaN, this method's emission peaks were 0.15 to 0.9 eV too low.", "Another form of this crystal is 4 meV per atom lower, so this one may be unstable to a distortion that this supercell can't hold."]}, "run_times": {"this_property": ["Our DFT code, r²SCAN single point (4 atoms, 144 k-points): 6 s on 4 vCPUs (AMD EPYC).", "Our DFT code, HSE06 single point (4 atoms, 144 k-points): 9 s on 16 vCPUs (AMD EPYC).", "Our DFT code, r²SCAN single point with band energies (4 atoms, 245 k-points, bands at 4 k-points): 7 s on 4 vCPUs (AMD EPYC).", "Our DFT code, r²SCAN DFPT Γ-point phonons, permittivity and Born charges with their ground state (4 atoms, 196 k-points, further k-points of its own for the field's response): 37 s on 4 vCPUs (AMD EPYC).", "pydefect, finite-size charge corrections, 24 runs: 2 to 4 s each on 4 vCPUs, summing to 59 s.", "Its runs, timed or not, include those on the perfect crystal, and any on an element, but not those behind its hull of competing phases."]}}